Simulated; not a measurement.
{"formula": "Sr2RhZn3Sn4", "space_group": "P-4m2", "property": "plasma frequency and Fermi velocity", "method": {"name": "r²SCAN", "program": "The DFT code and BoltzTraP2 26.3.1", "known_error": "In our tests on 28 metals, its plasma frequencies missed the measured ones by 13% in the median and were mostly too high, most of all in the magnets Fe and FeSn, at 1.7 and 2.6 times the measured."}, "notes": ["BoltzTraP2 interpolated the bands from 10440 irreducible k-points. The sums over the Fermi surface are at 300 K, without spin–orbit coupling. The plasma frequency is Drude's, unscreened. All electrons are taken to have one mean free path λ, which isn't calculated. Correlations that make electrons heavier are left out."], "structure": {"cell": {"a": 4.63, "c": 11.092}, "sites": [["Sr", "2g", 0, 0.5, 0.2392], ["Rh", "1a", 0, 0, 0], ["Zn", "1b", 0.5, 0.5, 0], ["Zn", "2g", 0, 0.5, 0.6399], ["Sn", "1c", 0.5, 0.5, 0.5], ["Sn", "1d", 0, 0, 0.5], ["Sn", "2g", 0, 0.5, 0.8787]], "relaxed_in": "r²SCAN", "starting_structure": "a calculated one from the Alexandria database"}, "values": {"plasma_frequency_eV": 4.91, "rms_fermi_velocity_1e5_m_per_s": 7.29, "resistivity_times_mean_free_path_1e-16_ohm_m2": 16.1, "lowest_plasma_frequency_eV": 3.04, "highest_plasma_frequency_eV": 5.62, "resistivity_times_mean_free_path_along_best_axis_1e-16_ohm_m2": 12.8, "resistivity_times_mean_free_path_along_worst_axis_1e-16_ohm_m2": 33.4}, "ground_state": {"method": "r²SCAN", "program": "dft", "energy_above_hull_meV_per_atom": 94, "magnetic_order": "none"}, "notes_on_the_results": {"notes": ["The plasma frequency is 5.62 eV in the ab plane and 3.04 along c, with a root mean square of 4.91. On their own k-mesh, these sums have 0.41 states per eV and atom at the Fermi level.", "The resistivity times λ is 12.8 × 10⁻¹⁶ Ω m² in the ab plane and 33.4 along c, with a harmonic mean of 16.1."]}, "run_times": {"this_property": ["r²SCAN single point with band energies (10 atoms, 196 k-points, bands at 40 k-points): 27 s on 4 vCPUs (AMD EPYC).", "r²SCAN single point with band energies, 17 runs (10 atoms, 196 k-points): from 9 s (bands at 228 k-points) to 1.7 min (bands at 2,088 k-points) on 16 vCPUs, summing to 15 min.", "BoltzTraP2, band interpolation and Boltzmann transport, 5 runs (10 atoms, 4 bands): from 4 s (40 irreducible k-points) to 18 s (1,440 irreducible k-points) on 4 vCPUs (Intel Xeon), summing to 40 s.", "BoltzTraP2, band interpolation and Boltzmann transport, 2 runs (10 atoms, 4 bands): 72 s (3,915 irreducible k-points) and 8.7 min (10,440 irreducible k-points) on 32 vCPUs.", "Together these used 9.4 vCPU-hours."]}}